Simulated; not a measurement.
{"formula": "Sb2OF8", "space_group": "P2/c", "property": "orbital make-up of the electronic states", "method": {"name": "r²SCAN+rVV10, with Löwdin's projections of the states", "program": "our DFT code", "known_error": "In our tests on 61 crystals, our DFT code and VASP agreed within 0.05 eV on a centre and 1 point on a share nine times in ten, but another choice of orbitals often changes a share by 10 to 60% of itself, and typically moves a centre by 0.1 eV, or by 0.3 for an early metal's d and 0.7 for a metal's p."}, "notes": ["Our DFT code projects the states on free atoms' orbitals, made orthogonal by Löwdin's method, and our own script averages over energy, so counts and shares are approximate.", "A shell's centre is the mean energy of the middle 80% of its filled states, over all its element's atoms, and its marks are the means around their 10% and 90% points. Its count includes its share of the bonds, so a formally empty shell has one too.", "What a shell has below the lowest energy that is counted, as in the 2s bands of N, O and F, is left out, so its count can be short.", "Energies are from the valence-band top, and states are counted down to −12 eV, or −17 for Sb 5s. A shell may have gaps between its marks, so its centre is a mean and needn't be a level. Weight in a distant band can pull a mark far out, and the centre too.", "The shares of the highest filled and the lowest empty state are means over any states that are degenerate with them. Those within 0.3 eV can differ, since a flatter band nearby can outweigh that state.", "The rest of the states lies in shells that aren't named, such as most elements' outer s, or in no orbital, as between the atoms.", "These states are calculated without spin–orbit coupling, which would split Sb 5p.", "The remaining notes are on the crystal's structure and ground state.", "The gap of a halide in r²SCAN+rVV10 is typically 25 to 35% too narrow, by our tests."], "caution": "The crystal's structure or ground state is in some doubt; see the notes after the results.", "values": {"filled_shells": {"Sb 5s": {"electrons_per_atom": 0.6, "centre_eV": -7.77, "lower_mark_eV": -8.9, "upper_mark_eV": -5.5}, "Sb 5p": {"electrons_per_atom": 0.9, "centre_eV": -4.28, "lower_mark_eV": -6.2, "upper_mark_eV": -1.8}, "O 2p": {"electrons_per_atom": 5.1, "centre_eV": -1.39, "lower_mark_eV": -6.0, "upper_mark_eV": -0.1}, "F 2p": {"electrons_per_atom": 5.5, "centre_eV": -2.32, "lower_mark_eV": -5.2, "upper_mark_eV": -0.6}}, "shares_within_0.3_eV_of_the_valence_band_top_percent": {"O 2p": 53, "F 2p": 45, "Sb 5p": 1, "the rest": 1}, "shares_within_0.3_eV_of_the_conduction_band_bottom_percent": {"Sb 5s": 50, "F 2p": 31, "O 2p": 8, "Sb 5p": 3, "the rest": 9}, "shares_of_the_highest_filled_state_percent": {"F 2p": 52, "O 2p": 47, "Sb 5p": 1, "the rest": 1}, "shares_of_the_lowest_empty_state_percent": {"Sb 5s": 53, "F 2p": 30, "O 2p": 7, "Sb 5p": 1, "the rest": 9}}, "structure": {"cell": {"a": 8.007, "b": 4.954, "c": 15.787, "beta": 106.1}, "sites": [["Sb", "4g", 0.0156, 0.0565, 0.154], ["Sb", "4g", 0.4174, 0.2582, 0.625], ["O", "4g", 0.1901, 0.0889, 0.6142], ["F", "2e", 0, 0.7731, 0.25], ["F", "2f", 0.5, 0.9056, 0.25], ["F", "4g", -0.0046, 0.4055, 0.1112], ["F", "4g", 0.1726, 0.0879, 0.928], ["F", "4g", 0.156, 0.185, 0.275], ["F", "4g", 0.3335, 0.4057, 0.5131], ["F", "4g", 0.3447, 0.552, 0.6811], ["F", "4g", 0.3567, 0.3942, 0.8488], ["F", "4g", 0.4914, 0.0682, 0.0892]], "relaxed_in": "r²SCAN+rVV10", "starting_structure": "a calculated one from the Materials Project"}, "ground_state": {"method": "r²SCAN+rVV10", "program": "our DFT code", "energy_above_hull_meV_per_atom": 60, "magnetic_order": "none"}, "notes_on_the_results": {"notes": ["The remaining notes are on the crystal's structure and ground state.", "The crystal's relaxation moved far from the starting structure."]}, "run_times": {"this_property": ["Our DFT code, r²SCAN+rVV10 single point with density of states (44 atoms, 60 k-points, 308-point k-mesh for the density of states): 1.8 min on 16 vCPUs (AMD EPYC)."]}}